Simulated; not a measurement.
{"formula": "K2NaH2IO6·4H2O", "space_group": "P-1", "property": "orbital make-up of the electronic states", "method": {"name": "r²SCAN+rVV10, with Löwdin's projections of the states", "program": "our DFT code", "known_error": "In our tests on 61 crystals, our DFT code and VASP agreed within 0.05 eV on a centre and 1 point on a share nine times in ten, but another choice of orbitals often changes a share by 10 to 60% of itself, and typically moves a centre by 0.1 eV, or by 0.3 for an early metal's d and 0.7 for a metal's p."}, "notes": ["Our DFT code projects the states on free atoms' orbitals, made orthogonal by Löwdin's method, and our own script averages over energy, so counts and shares are approximate.", "A shell's centre is the mean energy of the middle 80% of its filled states, over all its element's atoms, and its marks are the means around their 10% and 90% points. Its count includes its share of the bonds, so a formally empty shell has one too.", "What a shell has below the lowest energy that is counted, as in the 2s bands of N, O and F, is left out, so its count can be short.", "Energies are from the valence-band top, and states are counted down to −12 eV, or −17 for K 3p. A shell may have gaps between its marks, so its centre is a mean and needn't be a level. Weight in a distant band can pull a mark far out, and the centre too.", "The shares of the highest filled and the lowest empty state are means over any states that are degenerate with them. Those within 0.3 eV can differ, since a flatter band nearby can outweigh that state.", "These states are calculated without spin–orbit coupling, which would split I 5p.", "The remaining notes are on the crystal's structure and ground state.", "The gap in r²SCAN+rVV10 is typically 20 to 30% too narrow, by our tests."], "caution": "Some of these results are doubtful; see the notes after them.", "values": {"filled_shells": {"K 3p": {"electrons_per_atom": 6.0, "centre_eV": -11.35, "lower_mark_eV": -11.5, "upper_mark_eV": -11.1}, "H 1s": {"electrons_per_atom": 0.4, "centre_eV": -6.5, "lower_mark_eV": -7.9, "upper_mark_eV": -3.8}, "I 5p": {"electrons_per_atom": 1.5, "centre_eV": -5.79, "lower_mark_eV": -7.6, "upper_mark_eV": -3.8}, "O 2p": {"electrons_per_atom": 5.0, "centre_eV": -2.66, "lower_mark_eV": -6.9, "upper_mark_eV": -0.4}}, "shares_within_0.3_eV_of_the_valence_band_top_percent": {"O 2p": 98, "the rest": 1}, "shares_within_0.3_eV_of_the_conduction_band_bottom_percent": {"O 2p": 48, "H 1s": 3, "I 5p": 1, "the rest": 47}, "shares_of_the_highest_filled_state_percent": {"O 2p": 99, "the rest": 1}, "shares_of_the_lowest_empty_state_percent": {"O 2p": 43, "H 1s": 4, "I 5p": 1, "the rest": 52}}, "structure": {"cell": {"a": 6.637, "b": 7.274, "c": 10.571, "alpha": 97.63, "beta": 107.85, "gamma": 93.65}, "sites": [["K", "2i", 0.0605, 0.3123, 0.1479], ["K", "2i", 0.122, 0.3521, 0.6257], ["Na", "2i", 0.2743, 0.805, 0.2335], ["H", "2i", 0.0754, 0.097, 0.3815], ["H", "2i", 0.1639, 0.1535, 0.8649], ["H", "2i", 0.1885, 0.3655, 0.9313], ["H", "2i", 0.3149, 0.1148, 0.389], ["H", "2i", 0.3089, 0.0234, 0.572], ["H", "2i", 0.3553, 0.6217, -0.0111], ["H", "2i", 0.3627, 0.6459, 0.4705], ["H", "2i", 0.3464, 0.0181, 0.0405], ["H", "2i", 0.3823, 0.4743, 0.3707], ["H", "2i", 0.4295, 0.5079, 0.1095], ["I", "2i", 0.367, 0.8279, 0.7518], ["O", "2i", 0.0879, 0.2677, 0.867], ["O", "2i", 0.1014, 0.7428, 0.633], ["O", "2i", 0.2026, 0.0271, 0.4006], ["O", "2i", 0.262, 0.9561, 0.8761], ["O", "2i", 0.3011, 0.5828, 0.3759], ["O", "2i", 0.3118, 0.5785, 0.0629], ["O", "2i", 0.344, 0.0635, 0.1334], ["O", "2i", 0.3672, 0.0594, 0.6713], ["O", "2i", 0.3824, 0.6184, 0.8344], ["O", "2i", 0.5082, 0.7292, 0.6349]], "relaxed_in": "r²SCAN+rVV10", "starting_structure": "a measured one from the Crystallography Open Database"}, "ground_state": {"method": "r²SCAN+rVV10", "program": "our DFT code", "energy_above_hull_meV_per_atom": 0, "magnetic_order": "none"}, "notes_on_the_results": {"notes": ["The highest energy at which K 3p holds most of the states is −11.07 eV, and the next band begins 0.15 eV above that.", "The rest of the states lies in shells that aren't named, such as most elements' outer s, or in no orbital, as between the atoms. At the conduction-band bottom it is so large that the named shells are a poor description. Most metals' empty p shells aren't projected on, so their neighbours' counts and shares take in part of that weight."]}, "run_times": {"this_property": ["Our DFT code, r²SCAN+rVV10 single point with density of states (48 atoms, 48 k-points, 432-point k-mesh for the density of states): 2.1 min on 16 vCPUs (AMD EPYC)."]}}